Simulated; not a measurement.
{"material": "Ba₀.₅Pb₀.₅HfO₃/PbZr₀.₅Ti₀.₅O₃ on PbZr₀.₅Ti₀.₅O₃(001)", "family": "junctions of perovskite oxides", "design": {"substrate": "PbZr0.5Ti0.5O3", "face": "001", "first": "Ba0.5Pb0.5HfO3", "second": "PbZr0.5Ti0.5O3"}, "junction": "Ba₀.₅Pb₀.₅HfO₃/PbZr₀.₅Ti₀.₅O₃ on PbZr₀.₅Ti₀.₅O₃(001)", "structure": "perovskite", "substrate": "PbZr₀.₅Ti₀.₅O₃", "face": "(001)", "method": {"program": "dft", "version": "0.2.0 for most permittivities and relaxations of superlattices", "settings": "PAW at 520 eV. Each layer is relaxed in r²SCAN as a strained bulk crystal. Its band edges are those of a dielectric-dependent hybrid, which is PBE0 with its share of exact exchange set once to the inverse of the layer's electronic permittivity in r²SCAN. r²SCAN adds the shifts from a finer k-mesh and from spin–orbit coupling. The potentials at the atoms of an r²SCAN superlattice line up the two layers, whose middles are held while the interfaces relax, and the barriers are the mean of its two interfaces'."}, "check_against_measurements": {"summary": "The barrier for holes was compared with five measured junctions (Schafranek et al., 2011; Treske et al., 2015; Baniecki et al., 2017; Kim et al., 2019; Hoffmann et al., 2026), which are too few for a verdict. Two of the five are photoemission values that their authors think 0.3 and 0.4 eV too small, and two more junctions were left out since laboratories disagree. Its mean error was 0.58 eV in a value, more than the measured values' mean size of 0.34 eV, and 0.43 eV in a change between two junctions, which beats predicting no change (0.73 eV) only through one of the five. Two barriers calculated as 1.1 eV were measured as 0.16 and 0.30 eV, and one calculated as −0.54 eV as 0.15 eV. HSE06, which hadn't been chosen beforehand, did better on the same five, with 0.37 eV in a value and 0.16 eV in a change. The barrier for electrons did worse than predicting no change, with a mean error of 1.2 eV on six junctions, whose values were derived from valence offsets and gaps, or from tunnelling fits that their authors call underestimates (Kim et al., 2017 and 2019; Cho et al., 2021). Alloys and the gaps are unchecked.", "properties": {"barrier for holes": {"bar": "missed, with too few cases, an error in a change of 0.43 eV, against a bar of 0.35 and 0.73 for predicting no change, and an error in a value of 0.58 eV, against a bar of 0.17", "least_change_taken_as_resolved": "0.75 eV"}}, "failed": {"barrier for electrons": "an error in a change of 0.83 eV, against a bar of 0.13 and 0.27 for predicting no change"}}, "warnings": "An alloy is one small ordered cell, the interfaces are undoped, and the atoms don't vibrate. Whether a layer could be grown, or would relax its strain, separate or take another structure, is untested. Each bulk layer keeps a centre of inversion, so a ferroelectric is calculated unpolarised. The superlattice's free planes can polarise. In five junctions with a titanate, barring their moves in the plane changed the r²SCAN line-up by up to 0.05 eV. Relaxed in the DFT code's r²SCAN, eleven alloys' lattice constants lay from 0.1% below to 0.8% above the interpolated ones, so an alloy's strains can be out by that much. Two B cations in equal amounts are in rock-salt order, whose gap may be far from a random alloy's. The layers share an AO plane at one interface and a BO₂ plane at the other, and the barriers are the mean of the two. Those planes leave no charge even where the cations' valences differ, so any electron gas is left out.", "definitions": "The barrier for electrons is the second layer's conduction edge less the first's, and that for holes is the first's valence edge less the second's. Of the four methods, the last is the result, and the only one that the check against measurements speaks of. The substrate only sets the lattice in the plane. Strain is positive under tension, against a lattice that in an alloy is interpolated linearly between calculated ones.", "barriers_from_the_first_layer_into_the_second_eV": {"r²SCAN": {"electrons": -1.231, "holes": -0.196}, "HSE06": {"electrons": -0.949, "holes": -0.232}, "dielectric-dependent hybrid": {"electrons": -1.147, "holes": -0.421}, "that hybrid with spin–orbit coupling": {"electrons": -0.388, "holes": -0.408}}, "calculated_alignment": "straddling (type I)", "layers": [{"material": "Ba₀.₅Pb₀.₅HfO₃", "is_an_ordered_model_of_an_alloy": true, "strains_along_the_cell_vectors_in_the_plane_percent": [-2.66, -2.66], "principal_strains_in_the_plane_percent": [-2.66, -2.66], "strain_along_the_growth_percent": 2.37, "mean_bonds_A": {"Hf–O": 2.074}, "mean_B_O_B_angles_degrees": {"in the plane": 159.9, "across the plane": 174.9}, "electronic_permittivity_r2scan": 5.08, "share_of_exact_exchange": 0.197, "orbitals_of_the_edges_r2scan": {"valence": {"O 2p": 0.781, "Pb 6s": 0.213}, "conduction": {"O 2s": 0.114, "O 2p": 0.086, "Hf 5s": 0.007, "Hf 6s": 0.008, "Hf 5d": 0.035, "Ba 5s": 0.008, "Ba 6s": 0.05, "Pb 6p": 0.692}}, "gap_eV": {"r²SCAN": 3.854, "HSE06": 4.458, "dielectric-dependent hybrid": 4.767, "that hybrid with spin–orbit coupling": 3.956}, "structure_before_relaxing_A": {"symbols": ["O", "O", "O", "O", "O", "O", "O", "O", "O", "O", "O", "O", "Hf", "Hf", "Hf", "Hf", "Ba", "Pb", "Ba", "Pb"], "cell": [[5.705, 0.0, 0.0], [0.0, 5.705, 0.0], [0.0, 0.0, 8.423244]], "positions": [[1.283625, 1.568875, -0.210599], [4.136125, 1.283625, 0.210599], [1.568875, 4.421375, -0.210599], [4.421375, 4.136125, 0.210599], [0.285226, 0.0, 2.105811], [2.567274, 2.8525, 2.105811], [1.568875, 1.283625, 4.422221], [4.421375, 1.568875, 4.001023], [1.283625, 4.136125, 4.422221], [4.136125, 4.421375, 4.001023], [-0.285226, 0.0, 6.317433], [3.137726, 2.8525, 6.317433], [0.0, 0.0, 0.0], [2.8525, 2.8525, 0.0], [0.0, 0.0, 4.211622], [2.8525, 2.8525, 4.211622], [2.8525, 0.0, 2.105811], [0.0, 2.8525, 2.105811], [2.8525, 0.0, 6.317433], [0.0, 2.8525, 6.317433]]}, "structure_after_relaxing_A": {"symbols": ["O", "O", "O", "O", "O", "O", "O", "O", "O", "O", "O", "O", "Hf", "Hf", "Hf", "Hf", "Ba", "Pb", "Ba", "Pb"], "cell": [[5.705, 0.0, 0.0], [0.0, 5.705, 0.0], [0.0, -0.024788, 8.484393]], "positions": [[1.170958, 1.657935, 8.432794], [4.030956, 1.179763, 0.034732], [1.674044, 4.500449, 8.449661], [4.534042, 4.022277, 0.0516], [0.055009, -0.006197, 2.121098], [2.717368, 2.846303, 2.121098], [1.674044, 1.167369, 4.276928], [4.534042, 1.670329, 4.190597], [1.170958, 4.009883, 4.293796], [4.030956, 4.512843, 4.207465], [5.649991, -0.018591, 6.363295], [2.987632, 2.833909, 6.363295], [-0.0, 0.0, 0.0], [2.8525, 2.8525, 0.0], [-0.0, -0.012394, 4.242197], [2.8525, 2.840106, 4.242197], [2.865434, -0.006197, 2.121098], [0.095408, 2.846303, 2.121098], [2.839566, -0.018591, 6.363295], [-0.095408, 2.833909, 6.363295]]}}, {"material": "PbZr₀.₅Ti₀.₅O₃", "is_an_ordered_model_of_an_alloy": true, "strains_along_the_cell_vectors_in_the_plane_percent": [0.0, 0.0], "principal_strains_in_the_plane_percent": [0.0, 0.0], "strain_along_the_growth_percent": -0.15, "mean_bonds_A": {"Zr–O": 2.098, "Ti–O": 1.973}, "mean_B_O_B_angles_degrees": {"in the plane": 164.8, "across the plane": 163.2}, "electronic_permittivity_r2scan": 6.69, "share_of_exact_exchange": 0.149, "orbitals_of_the_edges_r2scan": {"valence": {"O 2p": 0.76, "Pb 6s": 0.234}, "conduction": {"O 2p": 0.01, "Zr 4d": 0.22, "Ti 3d": 0.743, "Pb 6p": 0.025}}, "gap_eV": {"r²SCAN": 2.427, "HSE06": 3.277, "dielectric-dependent hybrid": 3.198, "that hybrid with spin–orbit coupling": 3.16}, "structure_before_relaxing_A": {"symbols": ["O", "O", "O", "O", "O", "O", "O", "O", "O", "O", "O", "O", "Zr", "Ti", "Ti", "Zr", "Pb", "Pb", "Pb", "Pb"], "cell": [[5.705, 0.0, 0.0], [0.0, 5.705, 0.0], [0.0, 0.0, 8.068]], "positions": [[1.283625, 1.568875, -0.201702], [4.136125, 1.283625, 0.201702], [1.568875, 4.421375, -0.201702], [4.421375, 4.136125, 0.201702], [0.285247, 0.0, 2.017], [2.567253, 2.8525, 2.017], [1.283625, 1.568875, 4.235702], [4.136125, 1.283625, 3.832298], [1.568875, 4.421375, 4.235702], [4.421375, 4.136125, 3.832298], [-0.285247, 0.0, 6.051], [3.137747, 2.8525, 6.051], [0.0, 0.0, 0.0], [2.8525, 2.8525, 0.0], [0.0, 0.0, 4.034], [2.8525, 2.8525, 4.034], [2.8525, 0.0, 2.017], [0.0, 2.8525, 2.017], [2.8525, 0.0, 6.051], [0.0, 2.8525, 6.051]]}, "structure_after_relaxing_A": {"symbols": ["O", "O", "O", "O", "O", "O", "O", "O", "O", "O", "O", "O", "Zr", "Ti", "Ti", "Zr", "Pb", "Pb", "Pb", "Pb"], "cell": [[5.705, 0.0, 0.0], [0.0, 5.705, 0.0], [-0.029146, 0.0, 8.055781]], "positions": [[1.34782, 1.564111, 7.82337], [4.131814, 1.368447, 0.227367], [1.54404, 4.336553, 7.828414], [4.328034, 4.140889, 0.232411], [0.289001, 0.013964, 2.078352], [2.548926, 2.866464, 1.949538], [1.264741, 1.484053, 4.255258], [4.214893, 1.288389, 3.795479], [1.460961, 4.416611, 4.260302], [4.411113, 4.220947, 3.800524], [5.386854, -0.013964, 5.977429], [3.126928, 2.838536, 6.106243], [0.0, 0.0, 0.0], [2.8525, 2.8525, 0.0], [-0.014573, 0.0, 4.027891], [2.837927, 2.8525, 4.027891], [2.882372, -0.033538, 2.007376], [-0.044445, 2.818962, 2.020515], [2.793482, 0.033538, 6.048406], [0.015299, 2.886038, 6.035266]]}}], "superlattice": {"thicknesses_A": {"Ba₀.₅Pb₀.₅HfO₃": 23.3, "PbZr₀.₅Ti₀.₅O₃": 26.2}, "atoms_held": [1, 3, 6, 8, 11, 14, 17, 20, 23, 26, 29, 31, 34, 36, 39, 42, 45, 48, 51, 53, 56, 59, 63, 66, 70, 73, 76, 79, 82, 85, 89, 92, 95, 98, 102, 105, 108, 111, 115, 118], "structure_before_relaxing_A": {"symbols": ["O", "O", "O", "O", "O", "O", "O", "O", "O", "O", "O", "O", "O", "O", "O", "O", "O", "O", "O", "O", "O", "O", "O", "O", "O", "O", "O", "O", "O", "O", "O", "O", "O", "Hf", "Hf", "Hf", "Hf", "Hf", "Hf", "Hf", "Hf", "Hf", "Hf", "Hf", "Ba", "Ba", "Ba", "Pb", "Pb", "Pb", "Ba", "Ba", "Pb", "Pb", "Pb", "O", "O", "O", "O", "O", "O", "O", "O", "O", "O", "O", "O", "O", "O", "O", "O", "O", "O", "O", "O", "O", "O", "O", "O", "O", "O", "O", "O", "O", "O", "O", "O", "O", "O", "O", "O", "O", "O", "O", "Zr", "Zr", "Zr", "Ti", "Ti", "Ti", "Ti", "Ti", "Ti", "Ti", "Zr", "Zr", "Zr", "Pb", "Pb", "Pb", "Pb", "Pb", "Pb", "Pb", "Pb", "Pb", "Pb", "Pb", "Pb", "Pb"], "cell": [[5.705, 0.0, 0.0], [0.0, 5.705, 0.0], [-0.094724, -0.068167, 49.513369]], "positions": [[1.076233, 1.614556, 49.46177], [1.170958, 1.657935, 8.432794], [1.170958, 1.633147, 16.917187], [4.030956, 1.154975, 8.519125], [4.030956, 1.130187, 17.003518], [1.57932, 4.45707, 49.478637], [1.674044, 4.500449, 8.449661], [1.674044, 4.475661, 16.934054], [4.534042, 3.997489, 8.535993], [4.534042, 3.972701, 17.020386], [0.055009, 5.698803, 2.121098], [0.055009, 5.674015, 10.605491], [0.055009, 5.649227, 19.089884], [2.717368, 2.846303, 2.121098], [2.717368, 2.821515, 10.605491], [2.717368, 2.796727, 19.089884], [1.674044, 1.167369, 4.276928], [1.674044, 1.142581, 12.761321], [1.674044, 1.117793, 21.245714], [4.534042, 1.670329, 4.190597], [4.534042, 1.645541, 12.67499], [4.534042, 1.620753, 21.159383], [1.170958, 4.009883, 4.293796], [1.170958, 3.985095, 12.778189], [1.170958, 3.960307, 21.262582], [4.030956, 4.512843, 4.207465], [4.030956, 4.488055, 12.691858], [4.030956, 4.463267, 21.176251], [5.649991, 5.686409, 6.363295], [5.649991, 5.661621, 14.847688], [2.987632, 2.833909, 6.363295], [2.987632, 2.809121, 14.847688], [2.987632, 2.784333, 23.332081], [-0.0, -0.0, -0.0], [-0.0, 5.680212, 8.484393], [-0.0, 5.655424, 16.968786], [2.8525, 2.827712, 8.484393], [2.8525, 2.802924, 16.968786], [-0.0, 5.692606, 4.242197], [-0.0, 5.667818, 12.72659], [-0.0, 5.64303, 21.210983], [2.8525, 2.840106, 4.242197], [2.8525, 2.815318, 12.72659], [2.8525, 2.79053, 21.210983], [2.865434, 5.698803, 2.121098], [2.865434, 5.674015, 10.605491], [2.865434, 5.649227, 19.089884], [0.095408, 2.846303, 2.121098], [0.095408, 2.821515, 10.605491], [0.095408, 2.796727, 19.089884], [2.839566, 5.686409, 6.363295], [2.839566, 5.661621, 14.847688], [5.609592, 2.833909, 6.363295], [5.609592, 2.809121, 14.847688], [5.609592, 2.784333, 23.332081], [1.369679, 1.495944, 25.113615], [1.340533, 1.495944, 33.169396], [1.311387, 1.495944, 41.225177], [4.124527, 1.30028, 25.573393], [4.095381, 1.30028, 33.629174], [4.066235, 1.30028, 41.684955], [4.131814, 1.368447, 0.227367], [1.565899, 4.268386, 25.118659], [1.536753, 4.268386, 33.17444], [1.507607, 4.268386, 41.230221], [4.320747, 4.072722, 25.578437], [4.291601, 4.072722, 33.634218], [4.262455, 4.072722, 41.689999], [4.328034, 4.140889, 0.232411], [0.281714, 5.650797, 27.424378], [0.252568, 5.650797, 35.480159], [0.223422, -0.054203, 43.53594], [2.541639, 2.798297, 27.295564], [2.512493, 2.798297, 35.351345], [2.483347, 2.798297, 43.407126], [1.257454, 1.415886, 29.601284], [1.228308, 1.415886, 37.657065], [1.199162, 1.415886, 45.712846], [4.207606, 1.220222, 29.141505], [4.17846, 1.220222, 37.197286], [4.149314, 1.220222, 45.253067], [1.453674, 4.348444, 29.606328], [1.424528, 4.348444, 37.662109], [1.395382, 4.348444, 45.71789], [4.403826, 4.15278, 29.14655], [4.37468, 4.15278, 37.202331], [4.345534, 4.15278, 45.258112], [5.408713, 5.622869, 23.267674], [5.379567, 5.622869, 31.323455], [5.350421, 5.622869, 39.379236], [5.321275, 5.622869, 47.435017], [3.119641, 2.770369, 31.452269], [3.090495, 2.770369, 39.50805], [3.061349, 2.770369, 47.563831], [-0.007287, 5.636833, 25.346026], [-0.036433, 5.636833, 33.401807], [-0.065579, 5.636833, 41.457588], [2.845213, 2.784333, 25.346026], [2.816067, 2.784333, 33.401807], [2.786921, 2.784333, 41.457588], [2.8525, 2.8525, -0.0], [-0.02186, 5.636833, 29.373917], [-0.051006, 5.636833, 37.429698], [-0.080152, 5.636833, 45.485479], [2.83064, 2.784333, 29.373917], [2.801494, 2.784333, 37.429698], [2.772348, 2.784333, 45.485479], [2.875085, 5.603295, 27.353402], [2.845939, 5.603295, 35.409183], [2.816793, 5.603295, 43.464964], [-0.051732, 2.750795, 27.366541], [5.624122, 2.750795, 35.422322], [5.594976, 2.750795, 43.478103], [2.815341, 5.670371, 23.338651], [2.786195, -0.034629, 31.394432], [2.757049, -0.034629, 39.450213], [2.727903, -0.034629, 47.505994], [0.008012, 2.817871, 31.381292], [-0.021134, 2.817871, 39.437073], [-0.05028, 2.817871, 47.492854]]}, "structure_after_relaxing_A": {"symbols": ["O", "O", "O", "O", "O", "O", "O", "O", "O", "O", "O", "O", "O", "O", "O", "O", "O", "O", "O", "O", "O", "O", "O", "O", "O", "O", "O", "O", "O", "O", "O", "O", "O", "Hf", "Hf", "Hf", "Hf", "Hf", "Hf", "Hf", "Hf", "Hf", "Hf", "Hf", "Ba", "Ba", "Ba", "Pb", "Pb", "Pb", "Ba", "Ba", "Pb", "Pb", "Pb", "O", "O", "O", "O", "O", "O", "O", "O", "O", "O", "O", "O", "O", "O", "O", "O", "O", "O", "O", "O", "O", "O", "O", "O", "O", "O", "O", "O", "O", "O", "O", "O", "O", "O", "O", "O", "O", "O", "O", "Zr", "Zr", "Zr", "Ti", "Ti", "Ti", "Ti", "Ti", "Ti", "Ti", "Zr", "Zr", "Zr", "Pb", "Pb", "Pb", "Pb", "Pb", "Pb", "Pb", "Pb", "Pb", "Pb", "Pb", "Pb", "Pb"], "cell": [[5.705, 0.0, 0.0], [0.0, 5.705, 0.0], [-0.094724, -0.068167, 49.513369]], "positions": [[1.348788, 1.514098, 0.066904], [1.170958, 1.657935, 8.432794], [1.170083, 1.631699, 16.878346], [4.030956, 1.154975, 8.519125], [4.036355, 1.141789, 16.998215], [1.417915, 4.21863, 0.061375], [1.674044, 4.500449, 8.449661], [1.666118, 4.475354, 16.94001], [4.534042, 3.997489, 8.535993], [4.509191, 3.996229, 17.026818], [0.012534, -0.097691, 2.142715], [0.055009, 5.674015, 10.605491], [0.066152, 5.770981, 19.07714], [2.703537, 2.847675, 2.097607], [2.717368, 2.821515, 10.605491], [2.729749, 2.761751, 19.089797], [1.651472, 1.1631, 4.245196], [1.674044, 1.142581, 12.761321], [1.693869, 1.107776, 21.315805], [4.487361, 1.618409, 4.259895], [4.534042, 1.645541, 12.67499], [4.588856, 1.67929, 21.076061], [1.143114, 3.9747, 4.236358], [1.170958, 3.985095, 12.778189], [1.189948, 3.976435, 21.222167], [4.007732, 4.508399, 4.226902], [4.030956, 4.488055, 12.691858], [4.011897, 4.496639, 21.172444], [-0.00601, 5.561198, 6.365438], [5.649991, 5.661621, 14.847688], [2.78066, 2.855613, 6.356686], [2.987632, 2.809121, 14.847688], [3.08363, 2.873615, 23.314379], [0.026902, 5.706217, 0.059268], [0.0, 5.680212, 8.484393], [-0.002322, 5.649323, 16.951128], [2.8525, 2.827712, 8.484393], [2.844165, 2.799697, 16.967758], [-0.005503, -0.00917, 4.247217], [0.0, 5.667818, 12.72659], [0.009429, 5.623144, 21.177433], [2.879799, 2.836002, 4.24356], [2.8525, 2.815318, 12.72659], [2.854666, 2.763639, 21.206359], [2.871306, 0.003835, 2.088155], [2.865434, 5.674015, 10.605491], [2.859831, 5.631262, 19.083326], [0.236671, 2.934093, 2.089225], [0.095408, 2.821515, 10.605491], [0.058019, 2.69189, 19.072496], [2.862126, 0.000601, 6.356712], [2.839566, 5.661621, 14.847688], [0.104206, 2.939364, 6.352895], [5.609592, 2.809121, 14.847688], [5.602, 2.586857, 23.28241], [1.548445, 1.394465, 25.199897], [1.340533, 1.495944, 33.169396], [1.228379, 1.541896, 41.288387], [4.377637, 1.591134, 25.450043], [4.095381, 1.30028, 33.629174], [3.994052, 1.266145, 41.594192], [4.122881, 1.380225, 0.091925], [1.447521, 4.163675, 25.16623], [1.536753, 4.268386, 33.17444], [1.469652, 4.258314, 41.263535], [4.123924, 4.358563, 25.421106], [4.291601, 4.072722, 33.634218], [4.214657, 4.089657, 41.652842], [4.206702, 4.204466, 0.093512], [0.181909, 0.081681, 27.405348], [0.252568, 5.650797, 35.480159], [-0.081396, 0.06626, 43.553345], [2.699895, 2.934295, 27.275079], [2.512493, 2.798297, 35.351345], [2.526667, 2.743602, 43.437049], [1.380785, 1.355291, 29.566144], [1.228308, 1.415886, 37.657065], [1.077454, 1.508449, 45.582958], [4.415149, 1.474222, 29.198805], [4.17846, 1.220222, 37.197286], [4.003656, 1.163114, 45.491838], [1.354475, 4.298464, 29.539509], [1.424528, 4.348444, 37.662109], [1.351923, 4.373651, 45.613321], [4.223171, 4.399879, 29.200392], [4.37468, 4.15278, 37.202331], [4.287976, 4.203304, 45.414136], [5.480633, 0.108016, 23.256675], [5.421181, 0.042439, 31.319132], [5.350421, 5.622869, 39.379236], [5.438715, -0.028523, 47.497736], [3.097459, 2.885201, 31.442953], [3.090495, 2.770369, 39.50805], [2.663963, 2.703397, 47.615255], [0.031453, 5.573514, 25.331547], [-0.036433, 5.636833, 33.401807], [-0.029579, 5.62207, 41.441716], [2.833016, 2.713337, 25.301956], [2.816067, 2.784333, 33.401807], [2.858158, 2.786744, 41.451853], [2.936866, 2.860684, 0.095181], [-0.028941, 5.578855, 29.379972], [-0.051006, 5.636833, 37.429698], [0.007853, 5.634446, 45.533856], [2.838402, 2.727578, 29.369414], [2.801494, 2.784333, 37.429698], [2.839541, 2.823689, 45.510076], [2.873549, 5.378199, 27.301727], [2.845939, 5.603295, 35.409183], [3.064663, 5.638921, 43.506857], [5.649204, 2.535635, 27.354606], [5.624122, 2.750795, 35.422322], [0.135481, 2.632071, 43.496865], [2.927316, 5.409931, 23.316843], [2.785532, 5.470177, 31.374155], [2.757049, -0.034629, 39.450213], [3.005578, 5.773856, 47.497574], [0.001213, 2.601835, 31.341949], [-0.021134, 2.817871, 39.437073], [0.218633, 2.770515, 47.622907]]}}, "run_times": ["r²SCAN relaxation of a strained layer in the DFT code, 4 runs (20 atoms): 51 to 196 s each on 16 vCPUs (AMD EPYC).", "r²SCAN bands and permittivity of a strained layer in the DFT code, 2 runs (20 atoms): 241 to 463 s each on 16 vCPUs (AMD EPYC, Intel Xeon).", "r²SCAN, HSE06, dielectric-dependent hybrid and spin–orbit levels of a strained layer in the DFT code, 2 runs (20 atoms): 228 to 244 s each on 16 vCPUs (Intel Xeon).", "r²SCAN relaxation of the superlattice (120 atoms): 721 s on 16 vCPUs (Intel Xeon).", "r²SCAN relaxation of the superlattice (120 atoms): 553 s on 16 vCPUs (Intel Xeon)."]}